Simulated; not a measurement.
{"formula": "C4H6N10", "space_group": "P2_1/c", "property": "band gap under pressure", "method": {"name": "r²SCAN+rVV10, from cells of slightly less and more volume with the shape and atoms relaxed, at 0 K", "program": "dft", "known_error": "In our tests of r²SCAN on nine mostly stiff crystals without moments, the gap's dE/d ln V was on average 1.0 eV from the measured one and its dE/dP 7 meV per GPa, though a soft crystal's error per GPa can be many times that."}, "notes": ["Its molecules, chains or layers are only weakly bound to one another, so the modulus, and any slope per GPa, is rough."], "caution": "Some of these results are doubtful; see the notes after them.", "values": {"gap_slope_with_pressure_meV_per_GPa": -98.6, "gap_slope_with_log_volume_eV": 2.11, "least_direct_gap_slope_with_log_volume_eV": 2.25, "hydrostatic_bulk_modulus_GPa": 21.4}, "structure": {"cell": {"a": 3.461, "b": 12.066, "c": 8.725, "beta": 105.26}, "sites": [["C", "4e", 0.2222, 0.215, 0.3727], ["C", "4e", 0.2764, 0.1112, 0.8863], ["H", "4e", 0.0729, 0.0532, 0.3286], ["H", "4e", 0.217, 0.7244, 0.3603], ["H", "4e", 0.3599, 0.0839, 0.5165], ["N", "4e", 0.0186, 0.1283, 0.7455], ["N", "4e", 0.0131, 0.7397, 0.7616], ["N", "4e", 0.2678, 0.1055, 0.4006], ["N", "4e", 0.3751, 0.0039, 0.9322], ["N", "4e", 0.4121, 0.2051, 0.9688]], "relaxed_in": "r²SCAN+rVV10", "starting_structure": "a measured one from the Crystallography Open Database"}, "ground_state": {"method": "r²SCAN+rVV10", "program": "dft", "energy_above_hull_meV_per_atom": 182, "band_gap_eV": 1.59, "magnetic_order": "none"}, "notes_on_the_results": {"notes": ["With 2% less and more volume (steps of 0.02 in ln V), and the shape and atoms relaxed, the pressure changes by +0.46 and −0.39 GPa, which is a bulk modulus of 21.4 GPa. Each 1% of volume changes a by 0.59%, b by 0.21% and c by 0.36%, and the angles too.", "The r²SCAN+rVV10 gap changes by −43 meV when squeezed and by +41 meV when stretched, so dE/d ln V is 2.11 eV and dE/dP is −98.6 meV per GPa.", "The least direct gap changes by −45 meV when squeezed and by +44 meV when stretched, so its dE/d ln V is 2.25 eV and its dE/dP is −105.2 meV per GPa.", "Its elastic constants didn't settle whether the structure is mechanically stable, and these results are for it with its symmetry kept.", "The remaining notes are on the crystal's structure and ground state.", "In our tests on crystals of molecules, so narrow a gap in r²SCAN+rVV10 was typically 25 to 40% narrower than HSE06's, which may itself be too narrow."]}, "run_times": {"this_property": ["r²SCAN+rVV10 relaxation in a fixed cell, 9 runs (40 atoms, 132 k-points): from 16 s (1 step) to 68 s (10 steps) on 16 vCPUs (Intel Xeon), summing to 6.0 min.", "r²SCAN+rVV10 single point with band energies, 3 runs (40 atoms): from 10 s (24 k-points, bands at 34 k-points) to 13 s (28 k-points, bands at 43 k-points) on 16 vCPUs (Intel Xeon), summing to 34 s.", "Together these used 1.8 vCPU-hours."]}}